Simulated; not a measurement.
{"formula": "Sc4Ni2Rh", "space_group": "R-3m", "property": "plasma frequency and Fermi velocity", "method": {"name": "r²SCAN", "program": "The DFT code and BoltzTraP2 26.3.1", "known_error": "In our tests on 28 metals, its plasma frequencies missed the measured ones by 13% in the median and were mostly too high, most of all in the magnets Fe and FeSn, at 1.7 and 2.6 times the measured."}, "notes": ["BoltzTraP2 interpolated the bands from 169 irreducible k-points. The sums over the Fermi surface are at 300 K, without spin–orbit coupling. The plasma frequency is Drude's, unscreened. All electrons are taken to have one mean free path λ, which isn't calculated. Correlations that make electrons heavier are left out."], "structure": {"cell": {"a": 4.45, "c": 21.792}, "sites": [["Sc", "6c", 0, 0, 0.1267], ["Sc", "6c", 0, 0, 0.3782], ["Ni", "6c", 0, 0, 0.2534], ["Rh", "3a", 0, 0, 0]], "relaxed_in": "r²SCAN", "starting_structure": "a calculated one from the Alexandria database"}, "values": {"plasma_frequency_eV": 3.57, "rms_fermi_velocity_1e5_m_per_s": 4.2, "resistivity_times_mean_free_path_1e-16_ohm_m2": 17.0, "lowest_plasma_frequency_eV": 3.38, "highest_plasma_frequency_eV": 3.67, "resistivity_times_mean_free_path_along_best_axis_1e-16_ohm_m2": 16.2, "resistivity_times_mean_free_path_along_worst_axis_1e-16_ohm_m2": 18.8}, "ground_state": {"method": "r²SCAN", "program": "dft", "energy_above_hull_meV_per_atom": 36, "magnetic_order": "none"}, "notes_on_the_results": {"notes": ["The plasma frequency is 3.67 eV in the ab plane and 3.38 along c, with a root mean square of 3.57. On their own k-mesh, these sums have 0.49 states per eV and atom at the Fermi level.", "The resistivity times λ is 16.2 × 10⁻¹⁶ Ω m² in the ab plane and 18.8 along c, with a harmonic mean of 17.0."]}, "run_times": {"this_property": ["r²SCAN single point with band energies, 2 runs (7 atoms, 392 k-points): 15 s (bands at 88 k-points) and 20 s (bands at 169 k-points) on 4 vCPUs (AMD EPYC).", "r²SCAN single point with band energies (7 atoms, 392 k-points, bands at 320 k-points): 10 s on 16 vCPUs (AMD EPYC).", "BoltzTraP2, band interpolation and Boltzmann transport, 2 runs (7 atoms, 5 bands): 3 s (88 irreducible k-points) and 3 s (169 irreducible k-points) on 4 vCPUs (Intel Xeon).", "Together these used 5.4 vCPU-minutes."]}}